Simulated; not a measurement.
{"conductor": "Al (fcc)", "boundary": "Σ5 (001) twist boundary", "disorientation_deg": 36.9, "guest": "O", "series": ["The resistance that guests add to the Σ5 (001) twist boundary of Al (fcc)", "The resistance that O adds to conductors' grain boundaries"], "method": "Landauer transmission at zero bias between two semi-infinite perfect crystals, from plane-wave PAW DFT in our DFT code, in r²SCAN, PBEsol and LAK (the meta-GGA of Lebeda, Aschebrock and Kümmel), all on one structure. The junction's potential comes from a slab of 141 atoms, with about 15 Å or more of each crystal, k-points that span 38 Å or more, a Gaussian smearing of 0.1 eV and no search for lower electronic states. Each crystal's potential comes from a bulk run of its own. The plane waves fade out smoothly around 540 eV in r²SCAN, 510 eV in PBEsol and 570 eV in LAK. The conductance per area, G, is averaged over the electrons' energies at 300 K, with the atoms at rest, and is summed over 1,021 inequivalent k-points in r²SCAN, which the program refined. With G₁ and G₂ the perfect crystals' ballistic conductances, the specific resistance is 1/G − (1/G₁ + 1/G₂)/2, a formula that takes the arriving electrons' directions to be randomised. 1 fΩ m² is 10⁻¹⁵ Ω m². Those sizes and methods are of the cell with 2.51 guests per nm². The clean boundary has the same cutoffs, in its own repeat.", "structure_found_by": "The clean boundary is flat, ordered and at 0 K. 1,815 trials on interatomic potentials, ranked by the learned potential PET-MAD, proposed its forms. r²SCAN relaxed the best in a periodic bicrystal, whose boundaries are about 15 Å apart, and this is the lowest that ended soundly, or the simplest that ties with it. It was then set between two perfect crystals at r²SCAN's lattice, which were held at the offset of that bicrystal's grains, and r²SCAN relaxed the 24 Å between them again, in a slab with about 7 Å or more of each. At 1.25 guests per nm², a learned potential proposed the guest's sites, r²SCAN relaxed 7 of them, and the lowest sound one was taken. Each denser cell starts from that site in a smaller repeat, with no new search, so it needn't be the lowest form at its coverage, and whether it would form wasn't calculated. Every cell was relaxed as a bicrystal with guests at one of its two boundaries, whose grains could part and slide, and then between perfect crystals as the clean one was. The guests are an ordered array, and not a random one. The dilute guest had no moment over 0.1 μB, so no cell has spin.", "tests": "On 15 ordered grain boundaries in 11 conductors, 25 Å of each crystal in the slab changed the resistance by at most 0.5%. Relaxing a region about 10 Å thicker around each of those boundaries changed its resistance by at most 2%. As a second code, SIESTA with TBtrans repeated 200 of our smaller ordered boundaries in PBEsol, on the same structures and by the same formula. Of those, 95 had a guest, and 183 were drawn at random. It gave no result on 2 more. Our DFT code's whole resistance differed from SIESTA's by a median 1.3%, and by at most 20%. In seven null tests, in which the guest was the host's own atom in a shaken supercell, the resistance came within 1.5% of the clean boundary's, and our margin for a real change is twice that. Without the refined run, what the guests add in the main method moved by a median 0.2% of the clean boundary's resistance, and by at most 3%, in 51 cells of 19 cases. A null test at copper's coherent twin was then 3.6% off, so without that run the margin is 7% at a boundary that reflects under a tenth.", "lab_check": "We found no usable measurement of what a known amount of an impurity adds to a boundary's resistance. On elemental metals' clean boundaries this method missed its lab check, as in earlier studies, since real polycrystals resisted up to several times as much.", "the_dilute_site": {"about": "In r²SCAN, PBEsol and RPBE, on r²SCAN's structures, scaled to each method's lattice, at a fixed length and at 0 K. A negative energy favours the boundary over the guest's lowest site in the bulk. In 20 tests, twice the area moved such an energy by about 0.04 eV on average (3 to 6% of the mean size), and by 0.2 eV at most. The lab check above isn't of these energies.", "sort": "an added atom", "distance_from_the_boundary's_plane_A": 1.98, "segregation_energy_eV": {"r²SCAN": -0.19, "PBEsol": -0.15, "RPBE": -0.15}}, "by_coverage": [{"guests_per_nm2": 1.25, "guests'_spacing_along_their_rows_and_between_those_A": [8.9, 9.0], "doubts": ["Some of these results are doubtful; see the notes after them."], "results": {"r²SCAN": {"specific_resistance_fOhm_m2": 0.325, "conductance_per_fOhm_m2": 0.9922, "perfect_crystal's_ballistic_conductance_per_fOhm_m2": 1.47, "percent_of_channels_reflected": 32.3, "percent_that_must_reflect_for_want_of_a_channel_at_the_same_wavevector_of_this_cell": 5.0, "program's_estimate_of_the_k_sum's_error_in_the_conductance_percent": 0.7}, "PBEsol": {"specific_resistance_fOhm_m2": 0.278, "conductance_per_fOhm_m2": 1.078, "perfect_crystal's_ballistic_conductance_per_fOhm_m2": 1.54, "percent_of_channels_reflected": 30.0, "percent_that_must_reflect_for_want_of_a_channel_at_the_same_wavevector_of_this_cell": 5.0, "program's_estimate_of_the_k_sum's_error_in_the_conductance_percent": 0.6}, "LAK": {"specific_resistance_fOhm_m2": 0.342, "conductance_per_fOhm_m2": 0.9641, "perfect_crystal's_ballistic_conductance_per_fOhm_m2": 1.44, "percent_of_channels_reflected": 33.0, "percent_that_must_reflect_for_want_of_a_channel_at_the_same_wavevector_of_this_cell": 5.0, "program's_estimate_of_the_k_sum's_error_in_the_conductance_percent": 0.7}}, "clean_boundary's_specific_resistance_fOhm_m2": {"r²SCAN": 0.282, "PBEsol": 0.222, "LAK": 0.302}, "added_resistance_fOhm_m2": {"r²SCAN": 0.044, "PBEsol": 0.056, "LAK": 0.04}, "added_as_percent_of_the_clean": {"r²SCAN": 15, "PBEsol": 25, "LAK": 13}, "agreement": "All 3 methods with a value have it raise the resistance, by 13% to 25%.", "in_r²SCAN": {"guest's_neighbours_within_1.25_times_its_shortest_bonds_A": {"Al": [1.88, 1.89, 1.89, 1.9]}, "widening_over_the_clean_boundary_A": 0.04, "grains'_slide_from_the_start_A": 0.48, "largest_change_in_a_distance_under_3.5_A_from_the_start_A": 0.31, "guest's_Bader_charge_e": "left out, as the program doubted its basins"}, "notes_on_the_results": {"doubts": ["From its start at the searched site the grains slid by 0.5 Å, and neighbours' distances changed by up to 0.3 Å. So the boundary has changed its form, and the added resistance includes that.", "In r²SCAN and PBEsol and LAK this cell or the clean one lacks the second, refined self-consistent run, so their difference is less sure."]}}, {"guests_per_nm2": 2.51, "guests'_spacing_along_their_rows_and_between_those_A": [6.3, 6.3], "doubts": ["Some of these results are doubtful; see the notes after them."], "results": {"r²SCAN": {"specific_resistance_fOhm_m2": 0.375, "conductance_per_fOhm_m2": 0.9446, "perfect_crystal's_ballistic_conductance_per_fOhm_m2": 1.46, "percent_of_channels_reflected": 35.4, "percent_that_must_reflect_for_want_of_a_channel_at_the_same_wavevector_of_this_cell": 6.0, "program's_estimate_of_the_k_sum's_error_in_the_conductance_percent": 0.6}, "PBEsol": {"specific_resistance_fOhm_m2": 0.334, "conductance_per_fOhm_m2": 1.018, "perfect_crystal's_ballistic_conductance_per_fOhm_m2": 1.54, "percent_of_channels_reflected": 34.0, "percent_that_must_reflect_for_want_of_a_channel_at_the_same_wavevector_of_this_cell": 5.0, "program's_estimate_of_the_k_sum's_error_in_the_conductance_percent": 0.6}, "LAK": {"specific_resistance_fOhm_m2": 0.39, "conductance_per_fOhm_m2": 0.921, "perfect_crystal's_ballistic_conductance_per_fOhm_m2": 1.44, "percent_of_channels_reflected": 35.9, "percent_that_must_reflect_for_want_of_a_channel_at_the_same_wavevector_of_this_cell": 6.0, "program's_estimate_of_the_k_sum's_error_in_the_conductance_percent": 0.6}}, "clean_boundary's_specific_resistance_fOhm_m2": {"r²SCAN": 0.282, "PBEsol": 0.222, "LAK": 0.302}, "added_resistance_fOhm_m2": {"r²SCAN": 0.093, "PBEsol": 0.111, "LAK": 0.087}, "added_as_percent_of_the_clean": {"r²SCAN": 33, "PBEsol": 50, "LAK": 29}, "agreement": "All 3 methods with a value have it raise the resistance, by 29% to 50%.", "in_r²SCAN": {"guest's_neighbours_within_1.25_times_its_shortest_bonds_A": {"Al": [1.87, 1.88, 1.89, 1.9]}, "widening_over_the_clean_boundary_A": 0.07, "grains'_slide_from_the_start_A": 0.42, "largest_change_in_a_distance_under_3.5_A_from_the_start_A": 0.31, "guest's_Bader_charge_e": "left out, as the program doubted its basins"}, "notes_on_the_results": {"doubts": ["From its start at the searched site the grains slid by 0.4 Å, and neighbours' distances changed by up to 0.3 Å. So the boundary has changed its form, and the added resistance includes that.", "In r²SCAN and PBEsol and LAK this cell or the clean one lacks the second, refined self-consistent run, so their difference is less sure."]}}], "the_boundary": {"about": "In r²SCAN, for the clean boundary in the periodic bicrystal. A bond joins atoms within 3.41 Å. An atom is disturbed if its neighbours lie, as a root mean square, over a tenth of the shortest bond from their places in either grain.", "lattice_constants_A": [3.995, 3.995, 3.995], "energy_J_m2": 0.483, "excess_volume_A3_per_A2": 0.28, "repeat's_area_A2": 39.9, "the_boundary's_plane_is": "no mirror or glide plane", "disturbed_atoms_per_nm2": 25.1, "net_bonds_missing_per_nm2": 20.1, "shortest_distances_A": {"bicrystal": {"Al–Al": 2.61}, "bulk": {"Al–Al": 2.82}}}, "structure_at_2.51_guests_per_nm2": {"guest's_place_among_the_atoms_between_counted_from_0": 25, "repeat_in_the_plane_A": [[6.3161, 0.0, 0.0], [0.0, 6.3161, 0.0]], "lower_crystal": {"fills_the_heights_below_A": 3.174, "vectors_A": [[-1.2632, 2.5264, 0.0], [-2.5264, -1.2632, 0.0], [1.8948, -0.6316, 1.9973]], "atoms_A": [["Al", 0.907, 2.604, 6.17]]}, "atoms_between_A": [["Al", 5.323, 3.217, 4.172], ["Al", 2.796, 1.955, 4.176], ["Al", 0.268, 0.693, 4.174], ["Al", 4.056, 5.743, 4.173], ["Al", 1.532, 4.483, 4.173], ["Al", 0.897, 2.569, 6.178], ["Al", 4.678, 1.304, 6.176], ["Al", 2.153, 0.041, 6.177], ["Al", 5.946, 5.095, 6.173], ["Al", 3.422, 3.835, 6.174], ["Al", 5.308, 3.179, 8.171], ["Al", 0.255, 0.654, 8.174], ["Al", 1.521, 4.441, 8.174], ["Al", 4.039, 5.712, 8.174], ["Al", 2.78, 1.922, 8.192], ["Al", 5.928, 5.054, 10.161], ["Al", 2.148, 0.003, 10.178], ["Al", 3.401, 3.805, 10.178], ["Al", 4.669, 1.278, 10.191], ["Al", 0.875, 2.514, 10.192], ["Al", 1.504, 4.395, 12.159], ["Al", 0.259, 0.569, 12.187], ["Al", 5.252, 3.196, 12.19], ["Al", 4.038, 5.692, 12.207], ["Al", 2.776, 1.888, 12.244], ["O", 5.878, 1.866, 13.367], ["Al", 2.137, 6.258, 14.148], ["Al", 5.977, 5.007, 14.155], ["Al", 3.402, 3.859, 14.2], ["Al", 1.04, 2.527, 14.306], ["Al", 4.573, 1.17, 14.557], ["Al", 1.396, 4.332, 16.344], ["Al", 5.129, 5.551, 16.59], ["Al", 3.946, 2.98, 16.619], ["Al", 2.659, 0.524, 16.649], ["Al", 0.115, 1.732, 16.675], ["Al", 0.747, 6.133, 18.555], ["Al", 5.818, 3.642, 18.557], ["Al", 3.252, 4.884, 18.558], ["Al", 2.01, 2.401, 18.564], ["Al", 4.54, 1.093, 18.633], ["Al", 2.623, 0.458, 20.571], ["Al", 5.153, 5.498, 20.576], ["Al", 1.369, 4.246, 20.577], ["Al", 3.905, 2.986, 20.578], ["Al", 0.119, 1.714, 20.578], ["Al", 4.522, 1.066, 22.576], ["Al", 0.729, 6.121, 22.577], ["Al", 5.786, 3.589, 22.579], ["Al", 2.0, 2.333, 22.576], ["Al", 3.259, 4.862, 22.579], ["Al", 0.094, 1.681, 24.576], ["Al", 5.146, 5.471, 24.578], ["Al", 3.884, 2.945, 24.578], ["Al", 2.621, 0.418, 24.578], ["Al", 1.358, 4.208, 24.581], ["Al", 1.983, 2.294, 26.579], ["Al", 0.721, 6.083, 26.579], ["Al", 5.772, 3.557, 26.578], ["Al", 4.51, 1.03, 26.578], ["Al", 3.246, 4.82, 26.58]], "upper_crystal": {"fills_the_heights_above_A": 27.578, "vectors_A": [[-2.5264, 1.2632, 0.0], [-1.2632, -2.5264, 0.0], [1.8948, 0.6316, 1.9973]], "atoms_A": [["Al", 4.503, 1.012, 22.585]]}}, "run_times": ["r²SCAN relaxation between two leads, in our DFT code (100 atoms): 14 s on one H200.", "r²SCAN relaxation of a bicrystal and its third vector, in our DFT code, 3 runs (76 to 151 atoms): 12 to 16 s each on one H100.", "r²SCAN relaxation between two leads, in our DFT code, 2 runs (101 to 201 atoms): 16 to 20 s each on one H100.", "r²SCAN transmission in our DFT code, 3 runs (140 to 281 atoms): 120 to 401 s each on one H100.", "PBEsol transmission in our DFT code, 3 runs (140 to 281 atoms): 131 to 316 s each on one H100.", "LAK transmission in our DFT code, 2 runs (141 to 281 atoms): 142 to 401 s each on one H100.", "LAK transmission in our DFT code (140 atoms): 5,054 s on 32 vCPUs (Intel Xeon).", "r²SCAN relaxation of a bicrystal and its third vector, in our DFT code (75 atoms): 38 s on 16 vCPUs (AMD EPYC)."]}